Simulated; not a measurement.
{"formula": "Cs4Au3As", "space_group": "Pmm2", "property": "optical response and colour of a metal", "method": {"name": "r²SCAN", "program": "dft", "known_error": "In our tests on 21 metals, its reflectance near 633 nm missed the measured one by 4 percentage points in the median, but by 19 to 28 in copper, TiN and AuAl₂, and in an earlier test by 38 in VN."}, "notes": ["The spectrum is that of independent particles, without local fields or spin–orbit coupling. The free electrons' damping isn't calculated, but taken as 0.1 eV. The transitions between bands are smeared by 0.1 eV, and their lifetimes, which would smooth peaks and dips, are left out.", "A reflectance is a flat surface's at normal incidence, and the colour is that of its mirror reflection in daylight. They and ε are means over polarisations. The film is free-standing and has that mean ε, and the sunlight is AM1.5G. The sphere is far smaller than the wavelength, and a value for a range is a mean over photon energy.", "r²SCAN puts the filled d bands of Au too high, so any transitions from them begin too low, in a true metal by some tenths of an eV."], "caution": "Some of these results are doubtful; see the notes after them.", "values": {"unscreened_plasma_energy_of_free_electrons_eV": null, "polarisation_of_plasmon_and_onset": "none, as they are those of the mean ε", "lowest_plasmon_eV": null, "interband_onset_eV": 1.24, "reflectance_percent": {"450 nm": 35, "550 nm": 28, "633 nm": 31, "650 nm": 31}, "permittivity_at_633_nm": {"ε1": 6.6, "ε2": 8.2}, "interband_ε2": {"0.5 eV": 0.03, "0.75 eV": 0.27, "1 eV": 0.9, "1.25 eV": 1.1, "1.5 eV": 7.5, "2 eV": 8.0, "3 eV": 6.4, "5 eV": 4.1}, "colour_CIELAB": {"L*": 61, "a*": 4, "b*": -6, "C*": 7}, "sunlight_absorbed_by_an_opaque_piece_percent": 71, "daylight_through_a_10_nm_film_percent": 50, "width_of_hyperbolic_range_eV": 0.0, "absorption_of_a_small_sphere_in_water_um2_per_um3": {"400 to 700 nm": 10, "700 to 1350 nm": 1.7}, "mean_interband_ε2_from_800_to_2500_nm": 1.8}, "structure": {"cell": {"a": 4.736, "b": 5.429, "c": 12.596}, "sites": [["Cs", "1a", 0, 0, 0], ["Cs", "1b", 0, 0.5, 0.497], ["Cs", "1c", 0.5, 0, 0.7079], ["Cs", "1d", 0.5, 0.5, 0.2055], ["Au", "1a", 0, 0, 0.2916], ["Au", "1b", 0, 0.5, 0.8242], ["Au", "1c", 0.5, 0, 0.4162], ["As", "1d", 0.5, 0.5, 0.8894]], "relaxed_in": "r²SCAN", "starting_structure": "a calculated one from the Alexandria database"}, "ground_state": {"method": "r²SCAN", "program": "dft", "energy_above_hull_meV_per_atom": 58, "magnetic_order": "none"}, "notes_on_the_results": {"notes": ["In this method it is a semimetal, whose few free carriers depend on how the Fermi level is smeared. Their plasma energy comes out about 0.5 eV (0.6 along a, 0.4 along b and 0.2 along c), which is too rough to count as a value, and the plasmon gets none either.", "Up to 8 eV, the mean ε₂ of the transitions between bands has local peaks of 8.5 at 1.9 eV, 7.8 at 2.6 eV and 4.5 at 4.7 eV. It first reaches 1 at 1.24 eV.", "At 633 nm, by axis, ε is 6.2 + 20i along a, 5.8 + 2.1i along b and 7.7 + 2.8i along c. Depending on the polarisation, it reflects 50% along a, 19% along b and 24% along c, a contrast of 31 points.", "Between 0.5 and 5 eV, a small sphere of it in water absorbs with its most prominent peak at 3.96 eV, where its cross-section for each volume is 56 μm² per μm³ and ε is −2.0 + 3.0i for the polarisation that absorbs most. The sphere's plasmon needs ε₁ near −3.5 and a small ε₂.", "From 2.62 eV to 5.61 eV, ε₁ is negative for one polarisation and positive for another, and that is the widest of several such stretches. But to count as hyperbolic it has to be larger in size than ε₂ in both, and no such range is 0.05 eV wide. Within that stretch it comes nearest at 3.56 eV, where ε is −3.2 + 4.4i along a, 5.0 + 4.1i along b and 3.0 + 6.1i along c.", "The remaining notes are on the crystal's structure and ground state.", "The ground state's bands, in r²SCAN, touch or overlap only slightly, and that functional can close a real gap.", "Spin–orbit coupling takes the ground state's density of states at the Fermi level from 0.11 to 0.19 per eV per atom."]}, "run_times": {"this_property": ["r²SCAN single point with independent-particle optics (8 atoms, 192 k-points, 96-point k-mesh for the optics, 140 bands, k·p interpolation between the k-points): 69 s on 4 vCPUs (AMD EPYC)."]}}